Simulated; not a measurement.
{"material": "amorphous Ti₆₂Ta₂₆Al₆Zr₆ oxide", "family": "amorphous high-κ oxides", "design": {"base": "Ti", "second": "Ta", "second_percent": 26, "third": "Al", "third_percent": 6, "fourth": "Zr", "fourth_percent": 6, "nitrogen": 0}, "nominal_atomic_percent": {"Al": 1.94, "O": 67.74, "Ta": 8.39, "Ti": 20.0, "Zr": 1.94}, "method": "One cell of this glass, which learned potentials quenched from the melt and DFT then relaxed. One cell's values scatter about the glass's. Springs kept the hot anions from pairing. So fast a quench leaves more disorder than a real glass has, and the composition may really crystallise or unmix. VASP then calculated the cells in r²SCAN+rVV10 at one k-point, without spin. A cell counts as relaxed if no force is over 0.15 eV/Å. A learned potential proposes how the ions follow a strain or a field, and directions in which it slides are pinned. That can leave one cell's modulus a fifth too high. The moduli are Voigt's averages, an upper bound. Neighbours are counted within 1.32 times the cation's usual distance to its three nearest anions, and their means are over the cations. The mean bond length averages each kind of bond's median. The formation energy is from the elements' crystals and molecules, whose runs had their own cutoff and k-meshes, with no correction. The electrons' responses are plain r²SCAN's. The spectrum is of independent electrons on a finer mesh, with the empty bands raised by HSE06's shift. Tauc's line is fitted where α is 30,000 to 200,000 per cm, and no gap is given where it ends well below the cells' lowest transitions. The index is at 633 nm, from ε∞ in a finite field, with that spectrum's dispersion.", "check_against_measurements": {"summary": "Against measurements on dense films and bulk glasses of oxides and oxynitrides, this method's mean error, and its root-mean-square error in a change, were: density 1% low and 5% (45 cases); Young's modulus 18% low and 21% (29 cases); index 1% high and 3% (34 cases); dielectric constant κ 3% low and 37% (76 cases); Tauc gap 13% low and 23% (31 cases, and 1 with no value). Over amorphous materials of all sorts, they were 1% high and 2% for 50 bond lengths, and 1% high and 13% for 53 coordination numbers. No formation energy or thermal conductivity was compared.", "properties": {"density": {"bar": "met", "least_change_taken_as_resolved": "12%"}, "Young's modulus": {"bar": "missed, with an error in a change of 21% (23% among films), against a bar of 11% and 64% for predicting no change", "least_change_taken_as_resolved": "26%"}, "refractive index": {"bar": "missed, with an error in a change of 4.1% among films, against a bar of 3.5% and 19% for predicting no change", "least_change_taken_as_resolved": "7%"}, "dielectric constant κ": {"bar": "missed, with an error in a change of 37% (45% among films), against a bar of 15% and 90% for predicting no change", "least_change_taken_as_resolved": "57%"}, "Tauc gap": {"bar": "missed, with an error in a change of 23%, against a bar of 9% and 39% for predicting no change", "least_change_taken_as_resolved": "26%"}, "mean bond length": {"bar": "missed, with an error in a change of 2.7% among films, against a bar of 2% and 22% for predicting no change", "least_change_taken_as_resolved": "4%"}, "mean coordination number": {"bar": "missed, with an error in a change of 13% (15% among films), against a bar of 10% and 69% for predicting no change", "least_change_taken_as_resolved": "17%"}}}, "atoms_in_the_cell": {"Al": 2, "O": 67, "Ta": 8, "Ti": 20, "Zr": 2}, "density_g_per_cm3": 5.108, "youngs_modulus_gpa": 118.311, "mean_coordination": 5.594, "mean_bond_length_angstrom": 1.955, "formation_energy_ev_per_atom": -3.225, "static_dielectric_constant": 21.331, "refractive_index": 2.236, "tauc_gap_ev": 4.211, "bulk_modulus_gpa": 107.102, "shear_modulus_gpa": 44.955, "electronic_dielectric_constant": 4.746, "hse06_gap_between_levels_at_gamma_ev": 4.222, "failures": [], "structure_from_the_learned_potential": {"cubic_cell_side_angstrom": 10.635, "positions_angstrom": {"Al": [[6.772, 3.025, 2.577], [9.681, 9.257, 6.941]], "O": [[10.485, 3.444, 2.93], [0.106, 1.555, 1.245], [7.855, 5.874, 10.619], [6.477, 1.758, 1.379], [9.873, 7.959, 8.061], [1.463, 1.294, 8.86], [5.389, 7.565, 0.303], [2.692, 3.998, 2.828], [2.461, 4.044, 8.791], [5.936, 9.93, 0.165], [3.723, 8.448, 9.325], [7.718, 8.881, 1.942], [6.153, 8.41, 4.423], [3.962, 8.054, 2.304], [8.624, 2.739, 7.427], [1.332, 6.464, 3.406], [9.304, 0.021, 2.947], [6.736, 6.668, 5.985], [2.29, 7.726, 5.772], [10.507, 5.233, 0.683], [4.386, 2.809, 10.399], [4.379, 9.012, 6.244], [9.762, 1.199, 5.599], [3.767, 2.486, 7.358], [4.344, 6.043, 4.219], [9.192, 6.018, 2.697], [5.748, 4.867, 9.113], [0.784, 9.891, 10.18], [10.32, 5.364, 8.813], [3.131, 1.191, 1.856], [1.634, 5.228, 5.69], [8.247, 2.632, 3.764], [1.159, 1.497, 3.698], [9.708, 2.587, 9.783], [2.329, 9.622, 4.008], [8.016, 5.56, 7.913], [7.51, 8.053, 9.197], [5.951, 4.425, 1.518], [3.996, 0.798, 5.208], [5.934, 4.023, 6.374], [10.544, 8.885, 5.464], [6.478, 1.375, 6.117], [7.984, 9.5, 6.456], [1.485, 3.438, 0.517], [1.967, 6.735, 8.51], [5.122, 10.218, 2.61], [8.309, 3.748, 1.575], [3.863, 0.595, 9.558], [5.384, 7.419, 7.825], [9.434, 4.836, 5.502], [9.752, 0.192, 7.993], [1.638, 7.045, 0.683], [3.436, 3.693, 5.256], [8.93, 10.53, 0.098], [6.415, 6.909, 2.421], [0.601, 3.366, 7.096], [6.093, 9.904, 7.967], [3.892, 5.673, 7.074], [0.075, 8.5, 2.622], [1.617, 0.814, 6.242], [2.308, 9.46, 7.635], [5.506, 2.704, 3.775], [2.89, 9.49, 0.711], [6.758, 1.54, 9.242], [9.704, 7.742, 0.362], [7.167, 4.906, 3.714], [3.528, 5.667, 0.153]], "Ta": [[3.268, 7.554, 7.487], [5.028, 2.441, 5.495], [1.848, 2.451, 2.204], [6.272, 8.57, 6.306], [9.436, 4.358, 7.343], [10.016, 3.368, 0.786], [9.864, 1.52, 3.783], [9.012, 6.935, 9.36]], "Ti": [[7.503, 5.617, 1.649], [2.711, 5.218, 4.188], [6.014, 5.434, 7.415], [5.905, 8.729, 1.82], [9.301, 9.391, 1.511], [9.006, 4.481, 3.788], [0.204, 6.831, 1.874], [1.128, 8.181, 4.414], [6.071, 6.463, 4.187], [2.912, 10.171, 5.782], [5.822, 8.694, 9.377], [10.348, 0.68, 10.019], [3.387, 10.006, 2.427], [2.612, 4.251, 6.843], [3.483, 7.643, 0.605], [4.935, 4.524, 0.007], [3.124, 2.266, 8.987], [5.66, 1.185, 10.598], [2.465, 10.028, 9.417], [0.314, 1.538, 7.096]], "Zr": [[7.575, 0.829, 7.599], [1.536, 5.376, 10.012]]}}, "structure_relaxed_by_dft": {"cubic_cell_side_angstrom": 10.647, "positions_angstrom": {"Al": [[6.78, 3.04, 2.574], [9.697, 9.273, 6.954]], "O": [[10.489, 3.451, 2.923], [0.102, 1.566, 1.238], [7.862, 5.884, 10.626], [6.474, 1.769, 1.38], [9.886, 7.982, 8.082], [1.456, 1.303, 8.862], [5.405, 7.572, 0.309], [2.695, 4.009, 2.834], [2.482, 4.048, 8.805], [5.932, 9.944, 0.166], [3.725, 8.451, 9.331], [7.73, 8.889, 1.921], [6.173, 8.421, 4.42], [3.957, 8.049, 2.317], [8.617, 2.727, 7.431], [1.324, 6.468, 3.426], [9.322, 0.005, 2.935], [6.737, 6.691, 5.992], [2.294, 7.696, 5.774], [10.52, 5.241, 0.674], [4.378, 2.804, 10.421], [4.378, 9.022, 6.232], [9.781, 1.204, 5.6], [3.783, 2.474, 7.378], [4.35, 6.042, 4.235], [9.204, 6.028, 2.698], [5.742, 4.873, 9.118], [0.789, 9.91, 10.199], [10.333, 5.376, 8.819], [3.125, 1.176, 1.852], [1.626, 5.216, 5.704], [8.255, 2.635, 3.748], [1.15, 1.505, 3.694], [9.726, 2.602, 9.791], [2.34, 9.629, 4.026], [8.027, 5.568, 7.92], [7.511, 8.049, 9.209], [5.957, 4.434, 1.516], [3.996, 0.823, 5.2], [5.934, 4.038, 6.381], [10.577, 8.915, 5.481], [6.473, 1.378, 6.137], [7.997, 9.515, 6.485], [1.484, 3.448, 0.519], [1.977, 6.73, 8.512], [5.128, 10.225, 2.631], [8.31, 3.77, 1.588], [3.856, 0.591, 9.577], [5.385, 7.437, 7.831], [9.44, 4.824, 5.512], [9.766, 0.194, 7.997], [1.651, 7.036, 0.705], [3.432, 3.696, 5.273], [8.954, 10.533, 0.093], [6.418, 6.92, 2.432], [0.588, 3.373, 7.129], [6.081, 9.917, 7.976], [3.909, 5.681, 7.073], [0.097, 8.506, 2.616], [1.622, 0.828, 6.243], [2.322, 9.478, 7.635], [5.525, 2.738, 3.786], [2.913, 9.486, 0.711], [6.752, 1.551, 9.257], [9.722, 7.751, 0.362], [7.176, 4.918, 3.719], [3.541, 5.677, 0.135]], "Ta": [[3.281, 7.559, 7.49], [5.038, 2.462, 5.507], [1.855, 2.456, 2.198], [6.273, 8.594, 6.312], [9.446, 4.345, 7.354], [10.017, 3.382, 0.793], [9.865, 1.512, 3.779], [9.028, 6.934, 9.369]], "Ti": [[7.503, 5.638, 1.644], [2.72, 5.218, 4.204], [6.033, 5.451, 7.433], [5.922, 8.744, 1.83], [9.328, 9.386, 1.5], [9.015, 4.489, 3.789], [0.215, 6.824, 1.892], [1.138, 8.186, 4.43], [6.08, 6.471, 4.199], [2.921, 10.211, 5.786], [5.829, 8.699, 9.393], [10.369, 0.691, 10.037], [3.393, 10.005, 2.436], [2.619, 4.269, 6.86], [3.5, 7.641, 0.608], [4.935, 4.52, 0.006], [3.118, 2.264, 8.998], [5.656, 1.187, 10.612], [2.474, 10.025, 9.427], [0.314, 1.543, 7.102]], "Zr": [[7.578, 0.827, 7.616], [1.538, 5.386, 10.019]]}}, "run_times": ["melt and quench on the learned potential PET-MAD-S 1.6 (with VASP's single points, to correct its pressure), 6 runs (96 to 100 atoms): 7,354 to 8,435 s each on 4 vCPUs (AMD EPYC).", "r²SCAN+rVV10 relaxation in VASP, 6 runs (96 to 100 atoms): 483 to 4,111 s each on 16 vCPUs (AMD EPYC, Intel Xeon).", "r²SCAN response to a field in VASP, 4 runs (99 to 100 atoms): 1,013 to 2,225 s each on 16 vCPUs (AMD EPYC, Intel Xeon).", "r²SCAN+rVV10 force constants in VASP, 4 runs (99 to 100 atoms): 497 to 1,545 s each on 16 vCPUs (AMD EPYC, Intel Xeon).", "r²SCAN+rVV10 elastic constants in VASP, 5 runs (99 to 100 atoms): 809 to 2,071 s each on 16 vCPUs (AMD EPYC, Intel Xeon).", "HSE06 levels in VASP, 4 runs (99 to 100 atoms): 225 to 465 s each on 16 vCPUs (AMD EPYC, Intel Xeon).", "r²SCAN optical spectrum in VASP, 4 runs (99 to 100 atoms): 757 to 1,057 s each on 16 vCPUs (AMD EPYC).", "r²SCAN+rVV10 elastic constants in VASP, with no result: 1,020 s on 16 vCPUs (Intel Xeon)."]}